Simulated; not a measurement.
{"formula": "YSc2In", "space_group": "P4/mmm", "property": "orbital make-up of the electronic states", "method": {"name": "r²SCAN, with Löwdin's projections of the states", "program": "our DFT code", "known_error": "In our tests on 61 crystals, our DFT code and VASP agreed within 0.05 eV on a centre and 1 point on a share nine times in ten, but another choice of orbitals often changes a share by 10 to 60% of itself, and typically moves a centre by 0.1 eV, or by 0.3 for an early metal's d and 0.7 for a metal's p."}, "notes": ["Our DFT code projects the states on free atoms' orbitals, made orthogonal by Löwdin's method, and our own script averages over energy, so counts and shares are approximate.", "A shell's centre is the mean energy of the middle 80% of its filled states, over all its element's atoms, and its marks are the means around their 10% and 90% points. Its count includes its share of the bonds, so a formally empty shell has one too.", "Energies are from the Fermi level, and states are counted down to −17 eV. A shell may have gaps between its marks, so its centre is a mean and needn't be a level. Weight in a distant band can pull a mark far out, and the centre too.", "Densities of states are of both spins, and are converged to about 5%, except beside narrow peaks and in dips. Those at the Fermi level are averaged over about 0.1 eV, so beside a steep edge they take in its tail.", "The rest of the states lies in shells that aren't named, such as most elements' outer s, or in no orbital, as between the atoms. Most metals' empty p shells aren't projected on, so their neighbours' counts and shares take in part of that weight.", "The d shells of Y and Sc are wide enough to take in part of the neighbours' states, so their weight in the filled states and at the Fermi level can be too high.", "These states are calculated without spin–orbit coupling, which would split In 5p.", "The remaining notes are on the crystal's structure and ground state.", "r²SCAN can give a metal moments that are too large, or that the real one lacks, and can choose the wrong order."], "structure": {"cell": {"a": 4.639, "c": 4.68}, "sites": [["Y", "1a", 0, 0, 0], ["Sc", "2e", 0, 0.5, 0.5], ["In", "1c", 0.5, 0.5, 0]], "relaxed_in": "r²SCAN", "starting_structure": "a calculated one from the Alexandria database"}, "values": {"filled_shells": {"Y 4d": {"electrons_per_atom": 2.3, "centre_eV": -1.33, "lower_mark_eV": -3.9, "upper_mark_eV": -0.3}, "Sc 3d": {"electrons_per_atom": 1.8, "centre_eV": -1.0, "lower_mark_eV": -3.0, "upper_mark_eV": -0.2}, "In 5s": {"electrons_per_atom": 1.2, "centre_eV": -5.8, "lower_mark_eV": -6.6, "upper_mark_eV": -3.9}, "In 5p": {"electrons_per_atom": 2.8, "centre_eV": -1.81, "lower_mark_eV": -3.4, "upper_mark_eV": -0.8}}, "states_at_the_fermi_level_per_eV_per_atom": 0.81, "mean_states_per_eV_per_atom_in_ranges_from_the_fermi_level": {"−1.5 to 0 eV": 1.01, "−0.3 to 0 eV": 0.76, "0 to 0.3 eV": 0.78, "0 to 1.5 eV": 1.12}, "shares_at_the_fermi_level_percent": {"Sc 3d": 61, "Y 4d": 20, "In 5p": 5, "the rest": 13}, "states_at_the_fermi_level_per_eV_per_atom_of_its_element": {"Y 4d": 0.66, "Sc 3d": 1.0, "In 5s": 0.004, "In 5p": 0.17}}, "ground_state": {"method": "r²SCAN", "program": "our DFT code", "energy_above_hull_meV_per_atom": 42, "magnetic_order": "ferromagnetic"}, "notes_on_the_results": {"notes": ["Within 1.5 eV of the Fermi level the density of states, per eV and atom and averaged over about 0.1 eV, is highest (1.78) at +0.90 eV. It stays above half of that from +0.43 to +1.23 eV. Within 1.5 eV of the Fermi level it is lowest (0.55) at the lower end of that range."]}, "run_times": {"this_property": ["Our DFT code, r²SCAN single point with density of states (4 atoms, 8×8×8 k-mesh, 14×14×14 k-mesh for the density of states, spin-polarised): 58 s on 4 vCPUs (AMD EPYC)."]}}